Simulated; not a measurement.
{"formula": "K4La3CeS8", "space_group": "R-3m", "property": "effective masses", "method": {"name": "r²SCAN+rVV10 without spin–orbit coupling or phonons, as the bare bands' conductivity masses, averaged over each edge's carriers at 300 K", "program": "The DFT code and BoltzTraP2 26.3.1", "known_error": "We have no test on magnets or on bands as narrow as its holes', whose masses depend strongly on the functional, and whose real carriers often hop as small polarons."}, "notes": ["A carrier's mass is the harmonic mean over directions.", "The distance to the next band is the least at one k-point, among the states within 0.1 eV of the edge.", "A density-of-states mass is that of one band with both spins which would hold as many carriers.", "The moments are held in their order, which a real crystal may have lost at 300 K. Another order, even of nearly the same energy, can halve or double a heavy mass.", "Values are capped at 50 mₑ. A heavier mass is only rough, and the interpolation's noise can make it far too light.", "The calculated cell is nearly 4 copies of a smaller one. That folds the bands, so the next band can be the same one, brought from another wavevector.", "The remaining notes are on the crystal's structure and ground state.", "r²SCAN leaves the 4f electron of trivalent Ce at the Fermi level, which can make an insulator a metal. A partly filled 4f shell has several states in r²SCAN, and a calculation can end in one that is up to 0.1 eV per atom above the lowest.", "r²SCAN+rVV10 can choose the wrong magnetic order, or give one to a crystal that really has none."], "caution": "Some of these results are doubtful; see the notes after them.", "values": {"electron_mass_mₑ": 1.7, "electron_masses_by_direction_mₑ": {"in the ab plane": 1.8, "along c": 1.4}, "electron_density_of_states_mass_mₑ": 1.5, "effective_density_of_conduction_states_at_300_K_per_cm3": 4.4e+19, "distance_to_the_next_conduction_band_of_its_spin_eV": 0.0, "distance_to_the_conduction_bottom_of_the_other_spin_eV": 0.05, "hole_mass_mₑ": "over 50", "hole_masses_by_direction_mₑ": {"in the ab plane": "over 50", "along c": "over 50"}, "hole_density_of_states_mass_mₑ": 17, "effective_density_of_valence_states_at_300_K_per_cm3": 1.7e+21, "distance_to_the_next_valence_band_of_its_spin_eV": 2.03, "distance_to_the_valence_top_of_the_other_spin_eV": 2.01}, "structure": {"cell": {"a": 8.518, "c": 21.764}, "sites": [["K", "3a", 0, 0, 0], ["K", "9e", 0.5, 0, 0], ["La", "9d", 0.5, 0, 0.5], ["Ce", "3b", 0, 0, 0.5], ["S", "6c", 0, 0, 0.2375], ["S", "18h", 0.1654, 0.8346, 0.5705]], "relaxed_in": "r²SCAN+rVV10", "starting_structure": "a calculated one from the Alexandria database"}, "ground_state": {"method": "r²SCAN+rVV10", "program": "dft", "energy_above_hull_meV_per_atom": 0, "magnetic_order": "ferromagnetic", "kind_of_order_is_decided_in_this_method": false}, "notes_on_the_results": {"notes": ["Holes: 1700 mₑ in the ab plane and 7300 along c, with a harmonic mean of 2300. Their density-of-states mass, that of one band with both spins which would hold as many carriers as all their valleys do, is 16.6 mₑ. At the edge's own wavevector, the next band of its spin lies 2.03 eV lower. Among the states within 0.1 eV of the edge, that vertical distance is no smaller. The other spin's edge lies about 2.01 eV lower.", "The gap of these bands, 0.91 eV, is well under HSE06's, 3.05, so their edges may be other states than the real ones, or have other shapes.", "The conduction band may be cerium's 4f, which r²SCAN misplaces.", "The remaining notes are on the crystal's structure and ground state.", "The magnetic order is undecided, since the lowest states are too close to rank with confidence. The spins lie 8.5 Å or more apart and hardly couple, so they would be paramagnetic at all but the lowest temperatures.", "Beside the open 4f shell of trivalent Ce, the gap in r²SCAN+rVV10 usually opens at the 4f levels, and one of this size was typically a third of HSE06's in our tests."]}, "run_times": {"this_property": ["r²SCAN+rVV10 single point with band energies, 6 runs (16 atoms, 128 k-points, spin-polarised): from 36 s (bands at 19 k-points) to 1.8 min (bands at 320 k-points) on 16 vCPUs, summing to 6.7 min.", "BoltzTraP2, band interpolation and Boltzmann transport (16 atoms, 10 bands, 275 irreducible k-points): 10 s on 4 vCPUs (AMD EPYC).", "Together these used 1.8 vCPU-hours."]}}